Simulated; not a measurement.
{"material": "amorphous SiO₂/largely crystalline HfO₂ with an oxide layer of 50% La and 50% Tm", "family": "dipole layers between amorphous silica and largely crystalline hafnia", "design": {"dopant": "La", "codopant": "Tm", "share": 50}, "added_cations_1e14_per_cm2": {"La": 3.63, "Tm": 3.63}, "method": "Learned potentials made this structure. NEP89 quenched the two films, and PET-MAD relaxed them, and then, with every mass set to 25 u, melted the middle of the stack at 5000 K, held it at 3200 K for 4.5 ps, cooled it to 1400 K in 9 ps and then to 100 K, and relaxed it. r²SCAN in our DFT code at 500 eV (PAW, Γ point, dipole correction) then relaxed it for up to 12 steps, towards 0.12 eV/Å. Atoms tagged 0 stayed where the potentials put them, and those tagged 2 moved as one body. The undoped stacks' and crystalline oxides' values were calculated beforehand in our DFT code, with the same PAW files. A threshold shift is the vacuum step of a blank, which is the same stack with a layer of HfO₂, less this stack's. The learned potential is poor for open 4f shells, so it melted Lu in place of Tm, and only the DFT relaxation tells the two apart. There Tm is trivalent, with its 4f electrons held in the core, so their levels are left out of the gap.", "check_against_measurements": "This method missed its check: for six elements, differences between mean shifts were 0.32 V off, where 0.25 was allowed and predicting no change gives 0.44. That supports a large change's direction, and not its size. The other quantities are unchecked. No measured shift was compared for Tm.", "limits": "There is no silicon channel, gate metal or fixed charge, and the layer was put at the interface by hand. The potentials have no explicit long-range electrostatics. PET-MAD's energies favour large dipoles more than r²SCAN's do, so it probably exaggerates differences between layers. The slab's free faces can set its gap. The melt's height is fixed by an assumed volume for each oxide, which the added thickness mostly repeats.", "note": "This is one small glass. Its step scatters from glass to glass by 0.6 to 1.2 V, depending on the layer, so only the mean of many is a prediction. A state's shares are as our DFT code divides it among the atoms, and another division would give other shares.", "caution": "Some of these results are doubtful; see the notes after them.", "zero_of_the_shifts": "The blank only adds HfO₂ to HfO₂, which should shift nothing, yet its vacuum step lies 0.26 ± 0.05 V from that of the stack with no layer, for an unknown cause. So the zero of these shifts is unsure by about that much, and those from the blank were mostly more negative than the measured ones.", "threshold_shift_of_all_cells_V": {"mean": -0.441, "standard_error": 0.075, "cells": 128, "mean_from_the_stack_with_no_layer": -0.177}, "r2SCAN": {"vacuum_step_hafnia_less_silica_eV": -1.326, "slab_gap_eV": 4.093, "highest_filled_state_shares": {"O": 0.95, "Si": 0.03, "Hf": 0.0, "Tm": 0.0, "La": 0.02}, "lowest_empty_state_shares": {"O": 0.4, "Si": 0.0, "Hf": 0.58, "Tm": 0.0, "La": 0.02}, "threshold_shift_V": -0.258, "largest_force_left_eV_per_angstrom": 0.099, "dopants": {"La": {"effective_coordination_number": 4.63, "oxygen_bond_angstrom": 2.4, "share_of_its_oxygens_on_Si": 0.74, "share_of_its_oxygens_on_Hf": 0.32}, "Tm": {"effective_coordination_number": 5.98, "oxygen_bond_angstrom": 2.249, "share_of_its_oxygens_on_Si": 0.26, "share_of_its_oxygens_on_Hf": 0.79}}, "Si_O_Si_bridges": 39, "oxygens_on_one_Si": 18, "O_O_bonds": 0}, "structure_from_the_learned_potentials": {"cell_angstrom": [10.5, 10.5, 29.0], "elements": "O O Si O O O O Si O O O Si O O O Si O Si Si O O O O O O O Si O Si Si O O O Si O O Si O Si O Si O O O O Si O O Si O Si O O O O Si O O Si O O Si Si O O Si Si O Si Si O O O Hf O Hf O Hf Hf Hf Hf Hf O O O O O Hf O O O O O O O Hf O Hf O Hf O Hf O O Hf O Hf O Hf O O O Hf O O O O Hf O O O O O Hf O Hf Hf O O O Hf O Hf O O O O Hf O Hf O O O O Tm O O O La O O Tm O La O O O La O Tm O La Tm O", "tags": "01110110011110011111010011011001010100000110011000001100011110110000110111122212122222121112121122212221112212111122212212121121121111112222212111111111111111111111", "positions_angstrom": [[8.967, 6.445, 8.16], [9.259, 1.617, 12.32], [2.632, 2.026, 15.389], [5.132, 6.775, 9.667], [9.405, 0.626, 8.046], [2.351, 6.664, 15.705], [9.331, 4.693, 10.27], [9.169, 3.607, 6.291], [5.308, 5.463, 5.332], [8.558, 0.542, 18.04], [6.881, 1.04, 12.928], [3.943, 6.865, 15.366], [2.844, 10.015, 9.892], [7.286, 8.563, 7.924], [1.901, 3.538, 7.573], [10.374, 9.857, 14.745], [7.988, 0.629, 10.29], [2.512, 3.687, 9.148], [9.341, 0.014, 9.528], [2.538, 7.127, 10.539], [4.008, 9.13, 7.413], [3.929, 4.468, 9.023], [6.119, 5.39, 7.765], [0.86, 5.498, 8.833], [0.67, 10.048, 16.143], [4.078, 0.687, 11.795], [3.455, 10.267, 8.408], [6.633, 5.672, 11.629], [10.047, 0.138, 12.147], [6.698, 5.622, 6.213], [3.082, 10.198, 5.251], [0.062, 0.321, 10.599], [2.336, 0.606, 7.584], [7.704, 1.53, 11.632], [7.866, 4.524, 5.866], [3.332, 0.635, 15.03], [9.377, 0.523, 6.419], [7.292, 7.122, 5.857], [1.704, 3.716, 5.97], [3.676, 7.601, 5.117], [1.979, 0.696, 5.989], [10.2, 8.253, 14.642], [5.719, 8.177, 11.766], [3.804, 6.419, 7.297], [4.608, 0.813, 8.931], [4.795, 3.87, 14.569], [2.709, 2.247, 9.886], [8.884, 2.026, 5.967], [8.414, 7.812, 8.834], [9.402, 3.874, 7.876], [4.685, 5.792, 8.488], [0.396, 0.261, 5.842], [1.876, 4.386, 10.588], [1.082, 2.431, 15.554], [2.661, 4.949, 5.407], [9.754, 5.168, 8.781], [0.123, 4.007, 5.609], [3.274, 2.222, 16.901], [6.798, 4.243, 12.356], [4.626, 5.341, 15.247], [7.716, 7.414, 10.249], [7.172, 8.71, 6.29], [6.231, 7.029, 10.816], [5.365, 3.961, 13.064], [8.358, 9.813, 5.921], [4.127, 9.036, 5.796], [3.829, 6.07, 5.714], [2.122, 2.226, 5.414], [1.43, 6.015, 10.411], [3.666, 1.008, 10.323], [5.762, 9.239, 5.624], [9.499, 8.911, 9.276], [5.533, 9.559, 18.112], [5.758, 0.352, 19.753], [8.988, 0.225, 15.03], [3.832, 9.385, 22.348], [0.331, 5.504, 23.828], [2.079, 1.549, 23.451], [8.807, 4.951, 15.646], [7.328, 4.141, 22.358], [5.86, 5.687, 19.801], [2.081, 6.801, 23.456], [9.07, 5.551, 21.876], [7.332, 7.949, 23.883], [9.068, 0.301, 21.865], [0.33, 7.947, 23.879], [2.935, 10.084, 17.861], [0.33, 4.138, 22.354], [7.447, 9.575, 20.22], [7.348, 4.323, 20.272], [3.674, 4.382, 20.277], [5.583, 8.271, 22.067], [2.336, 4.542, 18.041], [2.079, 5.55, 21.873], [9.155, 8.342, 17.651], [7.273, 1.415, 14.828], [7.328, 2.696, 23.881], [7.33, 9.387, 22.348], [9.077, 3.025, 22.064], [9.126, 5.003, 19.48], [9.079, 8.271, 22.064], [0.329, 9.386, 22.35], [7.324, 0.254, 23.822], [0.106, 9.614, 20.189], [3.844, 8.279, 18.475], [4.182, 6.78, 19.692], [9.076, 1.55, 23.45], [5.578, 3.024, 22.067], [2.124, 0.283, 19.679], [5.581, 5.553, 21.875], [3.613, 1.597, 19.814], [4.12, 7.783, 14.092], [9.13, 1.124, 19.801], [7.177, 1.712, 19.994], [3.832, 0.251, 23.821], [2.082, 3.022, 22.062], [0.33, 2.694, 23.874], [9.054, 8.248, 19.611], [5.577, 0.302, 21.863], [3.83, 7.946, 23.879], [0.478, 4.392, 20.238], [2.08, 8.271, 22.064], [10.332, 6.706, 19.606], [5.582, 6.8, 23.461], [5.444, 1.656, 18.069], [3.847, 3.236, 18.624], [5.578, 1.547, 23.451], [6.21, 0.003, 15.697], [3.849, 9.498, 20.221], [0.322, 0.254, 23.821], [4.484, 0.449, 16.746], [9.228, 2.984, 18.915], [1.959, 5.71, 19.68], [5.738, 2.792, 15.344], [7.936, 6.65, 15.086], [2.004, 7.449, 18.423], [7.327, 5.504, 23.838], [9.079, 6.802, 23.46], [3.827, 2.694, 23.881], [3.83, 4.138, 22.355], [2.077, 0.299, 21.868], [10.406, 5.704, 16.731], [3.83, 5.504, 23.83], [7.504, 6.84, 19.525], [7.241, 2.977, 18.051], [4.687, 7.546, 16.692], [10.436, 4.79, 14.349], [3.21, 3.346, 14.551], [9.001, 7.204, 12.833], [8.05, 4.342, 13.391], [0.616, 0.012, 13.382], [10.15, 1.372, 16.88], [9.084, 9.375, 12.286], [10.321, 3.92, 12.146], [7.165, 3.027, 11.3], [0.648, 1.295, 18.864], [0.352, 6.261, 11.645], [7.15, 8.384, 16.5], [5.486, 4.353, 18.32], [1.532, 4.717, 15.882], [8.127, 4.948, 17.616], [3.569, 8.775, 12.063], [0.591, 7.765, 16.759], [8.408, 2.76, 15.998]]}, "structure_after_r2SCAN": {"cell_angstrom": [10.5, 10.5, 29.0], "elements": "O O Si O O O O Si O O O Si O O O Si O Si Si O O O O O O O Si O Si Si O O O Si O O Si O Si O Si O O O O Si O O Si O Si O O O O Si O O Si O O Si Si O O Si Si O Si Si O O O Hf O Hf O Hf Hf Hf Hf Hf O O O O O Hf O O O O O O O Hf O Hf O Hf O Hf O O Hf O Hf O Hf O O O Hf O O O O Hf O O O O O Hf O Hf Hf O O O Hf O Hf O O O O Hf O Hf O O O O Tm O O O La O O Tm O La O O O La O Tm O La Tm O", "tags": "01110110011110011111010011011001010100000110011000001100011110110000110111122212122222121112121122212221112212111122212212121121121111112222212111111111111111111111", "positions_angstrom": [[8.967, 6.445, 8.16], [9.098, 1.46, 12.236], [2.399, 1.582, 14.907], [5.112, 6.768, 9.674], [9.405, 0.626, 8.046], [2.146, 6.397, 15.405], [9.27, 4.715, 10.26], [9.169, 3.607, 6.291], [5.308, 5.463, 5.332], [8.383, 0.108, 17.66], [6.694, 0.814, 12.597], [3.751, 6.45, 15.101], [2.848, 10.0, 9.886], [7.286, 8.563, 7.924], [1.901, 3.538, 7.573], [10.215, 9.582, 14.547], [7.941, 0.486, 10.132], [2.564, 3.646, 9.111], [9.351, -0.054, 9.472], [2.558, 7.116, 10.506], [4.008, 9.13, 7.413], [3.979, 4.424, 8.98], [6.119, 5.39, 7.765], [0.86, 5.498, 8.833], [0.431, 9.769, 15.975], [4.032, 0.698, 11.804], [3.455, 10.267, 8.408], [6.669, 5.569, 11.55], [9.942, 0.006, 12.05], [6.698, 5.622, 6.213], [3.082, 10.198, 5.251], [0.036, 0.321, 10.548], [2.336, 0.606, 7.584], [7.599, 1.399, 11.424], [7.866, 4.524, 5.866], [3.054, 0.143, 14.617], [9.377, 0.523, 6.419], [7.292, 7.122, 5.857], [1.704, 3.716, 5.97], [3.676, 7.601, 5.117], [1.979, 0.696, 5.989], [10.144, 7.982, 14.369], [5.756, 8.093, 11.812], [3.804, 6.419, 7.297], [4.608, 0.813, 8.931], [4.524, 3.446, 14.114], [2.692, 2.208, 9.854], [8.884, 2.026, 5.967], [8.414, 7.812, 8.834], [9.402, 3.874, 7.876], [4.685, 5.792, 8.488], [0.396, 0.261, 5.842], [1.942, 4.356, 10.524], [0.881, 2.077, 15.141], [2.661, 4.949, 5.407], [9.754, 5.168, 8.781], [0.123, 4.007, 5.609], [3.099, 1.843, 16.391], [6.688, 4.059, 12.152], [4.135, 4.832, 14.91], [7.697, 7.391, 10.228], [7.172, 8.71, 6.29], [6.222, 6.971, 10.815], [5.17, 3.792, 12.677], [8.358, 9.813, 5.921], [4.127, 9.036, 5.796], [3.829, 6.07, 5.714], [2.122, 2.226, 5.414], [1.482, 5.978, 10.38], [3.655, 0.988, 10.322], [5.762, 9.239, 5.624], [9.563, 8.854, 9.22], [5.328, 9.161, 17.664], [5.559, -0.056, 19.309], [8.775, -0.129, 14.736], [3.641, 8.956, 21.898], [0.14, 5.075, 23.378], [1.888, 1.119, 23.002], [8.634, 4.601, 15.281], [7.136, 3.712, 21.908], [5.669, 5.277, 19.357], [1.889, 6.372, 23.006], [8.879, 5.122, 21.427], [7.141, 7.52, 23.433], [8.877, -0.129, 21.415], [0.139, 7.518, 23.429], [2.744, 9.633, 17.435], [0.139, 3.709, 21.904], [7.231, 9.166, 19.785], [7.155, 3.902, 19.803], [3.478, 3.948, 19.835], [5.392, 7.842, 21.618], [2.161, 4.148, 17.61], [1.888, 5.121, 21.423], [8.902, 7.917, 17.243], [7.086, 1.094, 14.488], [7.136, 2.267, 23.431], [7.138, 8.958, 21.898], [8.885, 2.596, 21.615], [8.944, 4.612, 19.024], [8.888, 7.842, 21.614], [0.138, 8.957, 21.9], [7.133, -0.175, 23.373], [-0.082, 9.182, 19.746], [3.68, 7.846, 18.102], [3.996, 6.37, 19.345], [8.884, 1.121, 23.001], [5.387, 2.595, 21.617], [1.917, -0.154, 19.233], [5.39, 5.124, 21.425], [3.393, 1.172, 19.353], [4.069, 7.423, 13.902], [8.922, 0.723, 19.403], [6.969, 1.311, 19.576], [3.64, -0.178, 23.371], [1.89, 2.592, 21.612], [0.139, 2.265, 23.424], [8.83, 7.845, 19.188], [5.386, -0.128, 21.413], [3.639, 7.516, 23.429], [0.284, 3.986, 19.794], [1.889, 7.842, 21.614], [10.126, 6.314, 19.151], [5.39, 6.371, 23.011], [5.229, 1.257, 17.636], [3.635, 2.82, 18.176], [5.387, 1.118, 23.001], [5.974, -0.351, 15.256], [3.69, 9.089, 19.796], [0.131, -0.176, 23.371], [4.262, 0.041, 16.318], [9.038, 2.573, 18.438], [1.776, 5.296, 19.261], [5.51, 2.432, 14.902], [7.86, 6.347, 14.724], [1.833, 7.061, 18.098], [7.136, 5.075, 23.389], [8.888, 6.372, 23.01], [3.636, 2.264, 23.431], [3.639, 3.708, 21.905], [1.886, -0.131, 21.418], [10.276, 5.274, 16.398], [3.639, 5.074, 23.38], [7.302, 6.438, 19.15], [7.003, 2.616, 17.67], [4.578, 6.966, 16.436], [10.315, 4.502, 13.99], [2.989, 2.82, 13.963], [8.984, 6.963, 12.553], [7.827, 3.965, 13.29], [0.506, -0.15, 13.272], [9.924, 1.159, 16.586], [9.043, 9.204, 12.077], [10.388, 3.662, 11.913], [7.098, 2.897, 11.053], [0.458, 0.944, 18.539], [0.425, 6.116, 11.615], [6.96, 8.057, 16.043], [5.258, 3.957, 17.883], [1.444, 4.364, 15.496], [7.898, 4.607, 17.204], [3.592, 8.75, 12.062], [0.388, 7.391, 16.462], [8.199, 2.408, 15.676]]}, "notes_on_the_results": {"known_limit": "Where our DFT code holds a lanthanide's 4f shell in the core, it uses pslibrary's PAW files with an added f projector. That projector was set by agreement with VASP, so a repeat in VASP isn't wholly independent. "}, "run_times": ["melt and quench of 2 cells with the learned potential PET-MAD, 64 runs (164 atoms): 2,121 to 5,505 s each on 4 vCPUs (AMD EPYC, Intel Xeon).", "r²SCAN relaxation in our DFT code, 128 runs (164 atoms): 119 to 1,366 s each on 16 vCPUs (AMD EPYC, Intel Xeon).", "HSE06 single point in our DFT code, 4 runs (164 atoms): 464 to 1,400 s each on 16 vCPUs (AMD EPYC, Intel Xeon)."]}